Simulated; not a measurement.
{"material": "amorphous Zn₆₉W₁₉Ge₁₂ oxide", "nominal_atomic_percent": {"Ge": 4.8, "O": 60.0, "W": 7.6, "Zn": 27.6}, "how_its_cells_were_made": "The learned potential PET-MAD-S 1.6 cooled 6 melts of about 101 atoms (starting temperature 2200 to 4000 K) at 48 to 88 K/ps, with its pressure corrected to DFT's, to 45% of their starting temperature, and then to 300 K in a few ps. VASP, in r²SCAN+rVV10 without spin, then relaxed each glass's atoms and volume at 0 K. Springs kept the hot anions from pairing. So fast a quench leaves more disorder than a real glass has, and the composition may really crystallise or unmix.", "cell": "Number 1 of 6. One cell's values scatter about the glass's.", "atoms_in_the_cell": {"Ge": 5, "O": 62, "W": 8, "Zn": 28}, "structure": {"method": "A learned potential's quench, last relaxed in r²SCAN+rVV10 by our DFT code.", "cubic_cell_side_angstrom": 11.043, "positions_angstrom": {"Ge": [[6.84, 6.04, 4.27], [8.1, 8.86, 3.99], [3.93, 5.15, 4.26], [7.29, 0.92, 10.99], [9.14, 5.73, 0.36]], "O": [[4.75, 8.31, 9.63], [2.9, 10.18, 6.68], [0.48, 8.99, 6.93], [2.7, 9.16, 0.97], [7.62, 8.78, 10.85], [10.99, 5.65, 3.86], [1.4, 4.73, 0.53], [5.24, 5.89, 5.16], [9.21, 4.37, 7.1], [3.03, 3.09, 9.96], [10.77, 2.4, 0.18], [7.51, 2.63, 0.27], [1.39, 8.11, 4.5], [4.98, 0.87, 5.51], [1.22, 2.78, 2.8], [5.56, 9.14, 6.79], [5.46, 8.63, 1.64], [3.48, 6.91, 7.53], [7.66, 0.5, 9.34], [9.44, 4.74, 1.79], [0.28, 0.11, 3.98], [0.84, 3.94, 8.3], [4.6, 0.9, 2.6], [9.26, 6.96, 8.21], [9.85, 4.78, 10.12], [8.85, 9.67, 8.07], [7.75, 0.84, 6.45], [7.4, 5.91, 0.15], [7.2, 10.37, 3.76], [2.15, 1.72, 5.04], [1.76, 1.41, 7.95], [4.34, 3.58, 3.74], [6.34, 5.6, 2.66], [9.45, 8.91, 5.08], [8.4, 0.17, 1.15], [1.87, 6.91, 9.43], [8.23, 5.09, 4.73], [7.11, 2.53, 3.55], [2.43, 0.88, 0.46], [8.47, 8.15, 2.44], [5.67, 0.28, 0.14], [1.5, 10.02, 9.57], [10.46, 0.43, 6.93], [3.58, 6.43, 0.24], [9.54, 1.98, 8.62], [10.81, 3.01, 5.43], [4.6, 1.36, 8.32], [10.05, 7.24, 0.21], [10.98, 10.27, 0.96], [3.34, 6.28, 3.0], [4.88, 5.39, 9.34], [2.34, 5.32, 4.96], [3.48, 3.68, 7.05], [6.45, 3.53, 6.39], [9.75, 2.0, 3.08], [0.44, 6.08, 6.73], [4.89, 3.5, 0.81], [6.93, 7.73, 4.69], [6.79, 6.25, 7.27], [4.23, 9.44, 4.3], [7.25, 3.98, 9.03], [1.19, 7.17, 1.95]], "W": [[1.42, 6.61, 3.61], [3.24, 2.4, 8.29], [1.64, 10.35, 0.25], [4.46, 10.2, 5.88], [7.44, 4.59, 7.39], [8.81, 0.41, 7.8], [0.57, 1.89, 4.21], [3.82, 6.81, 9.45]], "Zn": [[6.24, 4.34, 10.66], [1.16, 10.62, 7.69], [5.24, 7.23, 6.7], [6.6, 1.95, 5.34], [0.08, 3.8, 1.61], [9.69, 8.23, 6.9], [8.07, 0.89, 3.05], [8.66, 3.74, 3.27], [0.93, 6.61, 0.07], [3.81, 7.68, 1.71], [3.28, 4.48, 0.56], [10.19, 5.11, 5.54], [10.5, 5.49, 8.4], [4.29, 1.55, 0.82], [5.87, 3.55, 2.47], [10.99, 2.47, 7.38], [9.11, 2.97, 10.19], [9.25, 9.09, 0.91], [0.97, 3.42, 10.13], [1.94, 4.85, 6.88], [5.38, 10.22, 2.77], [3.78, 1.73, 4.06], [0.25, 9.64, 5.1], [8.38, 8.03, 9.37], [6.91, 7.33, 1.42], [5.79, 9.41, 10.84], [10.2, 1.05, 1.35], [1.55, 7.55, 7.48]]}}, "density": {"method": "The volume that VASP's r²SCAN+rVV10 gave after the learned potential's quench.", "known_error": "It was 4% from the measured density (root mean square) in 45 oxide glasses and dense films.", "g_per_cm3": 5.74}, "thermal_conductivity": {"method": "Calculated by the harmonic theory of Allen and Feldman, in r²SCAN+rVV10 without spin, by our plane-wave PAW DFT code. That relaxed the cell's atoms again at its volume, to 0.003 eV/Å, and found its force constants by perturbation theory, at 500 eV and Γ. They were interpolated to 4×4×4 wavevectors, with the long-ranged forces of the Born charges. A mode's diffusivity sums its couplings to the others by the heat flux, and we gave that sum's delta function a Gaussian's standard deviation of 0.9 meV, which is four spacings of the lower half of the modes. The modes have Bose–Einstein statistics, and the structure is frozen at every temperature. Anharmonicity, the long free paths of sound waves, any electrons' heat and a film's interfaces are left out.", "known_error": "It usually reads low, and it failed its check on films. For about 55 bulk oxide glasses at room temperature, it gave a median 0.8 of the measured value, and 0.65 to 1.1 for eight in ten. About a quarter of those were measured as diffusivities, which we multiplied by our own heat capacities. For 19 oxide and nitride films the median was 0.8 too, but that range was 0.5 to 1.6, and it predicted the changes between one laboratory's films no better than assuming none. In–Zn and In–Ga–Zn oxides read 0.45 to 0.75, and no oxide of Hf or Zr could be checked. Other temperatures are nearly unchecked, and the cold values can be much lower still, as Si₃N₄'s was at 100 K.", "at_300_k_w_per_m_k": 0.605, "along_x_y_and_z_at_300_k_w_per_m_k": [0.577, 0.635, 0.603], "by_temperature_w_per_m_k": {"100 K": 0.389, "150 K": 0.483, "200 K": 0.541, "250 K": 0.578, "300 K": 0.605, "400 K": 0.638, "500 K": 0.657, "600 K": 0.669}}, "dielectric_response": {"method": "Perturbation theory in r²SCAN+rVV10 by our DFT code, on a shifted 2×2×2 mesh, with the ions' part from the harmonic modes at Γ. One soft mode can dominate that part in a cell.", "known_error": "These weren't themselves checked against measurements. In 356 oxide cells both constants were a median 2% above those of a method in VASP, whose static constant erred by about 25% against measured oxides. That one was 1.6 to 1.8 times too high for five of nine films with much La or Zr, and only 0.4 to 0.6 of the four highest measured constants, those of Nb₂O₅, SrTa₂O₆, LaLuO₃ and a bismuth borate.", "electronic_dielectric_constant": 3.69, "static_dielectric_constant": 11.2, "mean_born_charges_e": {"Ge": 3.32, "O": -1.86, "W": 4.5, "Zn": 2.23}}, "run_times": ["r²SCAN+rVV10 relaxation, perturbation theory with a field and Allen–Feldman sums in our DFT code (103 atoms): 559 s on 16 vCPUs (AMD EPYC)."]}